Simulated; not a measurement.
{"formula": "Sc2HfRu3Si3", "space_group": "Amm2", "property": "electric field gradients and quadrupole couplings", "method": {"name": "r²SCAN", "program": "dft", "known_error": "In our tests on 74 crystals, none a known magnet or with a U, 83 quadrupole couplings lay typically 10% from the measured ones, but small ones can be far off, and in four salts with nearly degenerate d orbitals Fe's Mössbauer splittings were mostly 1.6 to 3 times too large."}, "notes": ["The gradients are for atoms at rest. Vzz is the tensor's principal value of largest size. A coupling is the size of eQVzz/h, for the isotope's tabulated quadrupole moment Q (Stone, IAEA, INDC(NDS)-0833, 2021). A site's number counts its element's sites in the structure's order.", "Spin–orbit coupling is left out, which can move the gradients at and beside Hf. In our tests it moved some heavy elements' by next to nothing, and Bi's in Bi₂Se₃ by over half.", "The gradients are those of the magnetic state, whose order, uneven filling of the orbitals or slight distortion can give a site a gradient or an asymmetry that the structure's symmetry forbids. Where it makes a site's atoms differ, the largest is given. An NQR line leaves out the hyperfine field of that order, which would split it."], "caution": "Some of these results are doubtful; see the notes after them.", "values": {"sites": {"Sc": {"Vzz_1e21_V_per_m2": -0.99, "asymmetry": 0.9, "Vzz_axis": "towards a neighbouring Si", "isotope": "45Sc", "quadrupole_coupling_size_MHz": 5.28, "highest_NQR_line_MHz": 1.03}, "Hf": {"Vzz_1e21_V_per_m2": -4.47, "asymmetry": 0.74, "isotope": "177Hf", "quadrupole_coupling_size_MHz": 364, "highest_NQR_line_MHz": 73.5}, "Ru1": {"Vzz_1e21_V_per_m2": 7.98, "asymmetry": 0.27, "isotope": "101Ru", "quadrupole_coupling_size_MHz": 88.8, "highest_NQR_line_MHz": 26.3}, "Ru2": {"Vzz_1e21_V_per_m2": 8.93, "asymmetry": 0.22, "isotope": "101Ru", "quadrupole_coupling_size_MHz": 99.3, "highest_NQR_line_MHz": 29.5}, "Si1": {"Vzz_1e21_V_per_m2": -0.67, "asymmetry": 0.25}, "Si2": {"Vzz_1e21_V_per_m2": 1.03, "asymmetry": 0.66}}}, "structure": {"cell": {"a": 3.446, "b": 11.783, "c": 6.831}, "sites": [["Sc", "4d", 0, 0.2025, 0], ["Hf", "2a", 0, 0, 0.3895], ["Ru", "2b", 0.5, 0, 0.0462], ["Ru", "4e", 0.5, 0.1234, 0.6695], ["Si", "2a", 0, 0, 0.7966], ["Si", "4e", 0.5, 0.168, 0.296]], "relaxed_in": "r²SCAN", "starting_structure": "a calculated one from the Open Quantum Materials Database"}, "ground_state": {"method": "r²SCAN", "program": "dft", "energy_above_hull_meV_per_atom": 3, "magnetic_order": "ferrimagnetic", "kind_of_order_is_decided_in_this_method": false}, "notes_on_the_results": {"notes": ["At Hf, Ru1, Ru2, Si1 and Si2, a coarser mesh of k-points may change the gradient by up to a quarter, or by 0.04 × 10²¹ V/m² where it is small.", "Where the asymmetry is near 1, Vzz's sign and axis say little.", "The remaining notes are on the crystal's structure and ground state.", "DFT often gives a metal weak moments that the real one lacks, so this one's may not be real."]}, "run_times": {"this_property": ["r²SCAN single point with electric field gradients, 2 runs (9 atoms, spin-polarised): 1.8 min (1,296 k-points) and 2.5 min (2,880 k-points) on 16 vCPUs (AMD EPYC)."]}}